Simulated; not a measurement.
{"formula": "Ba2NbN3", "space_group": "C2/c", "property": "Bader charges", "method": {"name": "r²SCAN, with Bader's analysis of the density", "program": "our DFT code", "known_error": "In our tests on over 100 crystals, our DFT code's and VASP's mean charges of an element differed by 0.01 e in the median, and by about 0.3 e at most, in perchlorates, where our DFT code's match a calculation with all the electrons."}, "notes": ["A Bader charge is not an oxidation state: in a salt it's usually smaller, and in an alloy it also counts how the atoms share the space.", "Our own script averages the atoms' charges, and gives any maximum of the density on a bond between two like atoms of a non-metal or metalloid to those atoms.", "The remaining notes are on the crystal's structure and ground state.", "The gap in r²SCAN is typically 20 to 30% too narrow, by our tests."], "values": {"mean_charges_e": {"Ba": 1.42, "Nb": 2.19, "N": -1.67}, "mean_basin_volumes_Å3": {"Ba": 26.1, "Nb": 12.1, "N": 18.9}}, "structure": {"cell": {"a": 6.174, "b": 11.815, "c": 13.278, "beta": 91.49}, "sites": [["Ba", "8f", 0.2426, 0.1138, 0.4237], ["Ba", "8f", 0.2464, 0.1986, 0.8569], ["Nb", "8f", 0.2386, 0.498, 0.3338], ["N", "4e", 0, 0.0063, 0.25], ["N", "4e", 0, 0.567, 0.25], ["N", "8f", 0.1852, 0.3435, 0.3707], ["N", "8f", 0.223, 0.0895, 0.0495]], "relaxed_in": "r²SCAN", "starting_structure": "a calculated one from the Materials Project"}, "ground_state": {"method": "r²SCAN", "program": "our DFT code", "energy_above_hull_meV_per_atom": 0, "magnetic_order": "none"}, "run_times": {"this_property": ["Our DFT code, r²SCAN single point with Bader charges (24 atoms, 108 k-points): 16 s on 16 vCPUs (AMD EPYC)."]}}